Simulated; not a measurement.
{"formula": "BaAgScSe3", "space_group": "Cmcm", "property": "lattice thermal conductivity", "of": {"temperature_K": 300}, "method": {"name": "the phonons' Boltzmann equation with three-phonon, four-phonon and isotope scattering, and wave-like tunnelling between branches, on forces from r²SCAN+rVV10", "program": "The DFT code, phono3py 4.13 and FourPhonon 1.3, with our own scripts for the force constants", "known_error": "In our test of r²SCAN near 300 K on 44 crystals that are bonded in three dimensions, it lay typically 13% above single crystals' measured values and 50% above polycrystals', and one in ten was off by a factor of 2."}, "notes": ["The crystal is taken as perfectly ordered, and any mixing of its elements on one kind of site, as in a solid solution, would usually lower the conductivity, and greatly if their masses differ widely.", "The conductivity is a mean over directions, for the perfect lattice as it is at 0 K, whether or not that survives to this temperature.", "The force constants were fitted to the forces in 118 randomly displaced supercells, with Born charges found by perturbation theory with r²SCAN.", "The strongest bonds set the cubic forces' share, which says little of a loosely held atom.", "The carriers' medians are weighted by the heat that each mode carries, and that of the free path needn't be the product of the other two. These medians follow whichever modes still carry the heat, so more scattering can raise them.", "Branches are counted from the lowest at each wavevector.", "The phonons' mesh has 750 wavevectors, and a listed mode's share of the heat is that of all its equivalent wavevectors together. The modes nearest Γ also stand for the longer waves that the mesh misses, so their shares, and those of the lowest frequencies, depend on the mesh.", "Tunnelling between branches is in the conductivity, and is left out of the shares of the heat and of the medians.", "An element's sites are numbered in the order in which the structure lists them.", "Wavevectors q are in the reciprocal axes of the conventional cell.", "The remaining notes are on the crystal's structure and ground state.", "r²SCAN+rVV10 puts Cu's and Ag's filled d levels too high, so such a compound's gap is typically 0.6 to 1.1 eV too narrow, and can close."], "caution": "The crystal's structure or ground state is in some doubt; see the notes after the results.", "values": {"conductivity_W_per_m_K": 1.5, "conductivity_by_axis_W_per_m_K": {"a": 1.9, "b": 1.1, "c": 1.3}, "isotopically_pure_conductivity_W_per_m_K": 1.5, "conductivity_in_100_nm_grains_W_per_m_K": 1.2, "conductivity_by_axis_within_one_100_nm_grain_W_per_m_K": {"a": 1.6, "b": 0.82, "c": 1.1}, "frequency_below_which_heat_is_carried_in_100_nm_grains_cm-1": {"50%": 47, "90%": 145}, "percent_of_heat_by_the_lowest_three_branches_in_100_nm_grains": 53, "lattice_thermal_diffusivity_mm2_per_s": 0.92, "isochoric_heat_capacity_MJ_per_m3_K": 1.59, "heat_carriers": {"median_free_path_nm": 16, "median_speed_km_per_s": 2.0, "median_lifetime_ps": 8.0, "percent_of_heat_capacity_that_carries_half_the_heat": 1.0}, "frequency_below_which_heat_is_carried_cm-1": {"50%": 37, "90%": 127}, "percent_of_heat_by_frequency_cm-1": {"0 to 20": 19, "20 to 40": 34, "40 to 60": 19, "60 to 80": 6, "80 to 100": 8, "100 to 120": 4, "120 to 140": 1, "140 to 160": 4, "160 to 180": 2, "over 180": 3}, "percent_of_heat_by_branch": {"1": 22, "2": 18, "3": 23, "4": 4, "5": 5, "6": 1, "7 to 36": 27}, "modes_that_carry_the_most_heat": [{"branch": 3, "at": "q = (0, 1/5, 0)", "equivalent_wavevectors": 2, "frequency_cm-1": 18, "speed_km_per_s": 3.7, "lifetime_ps": 73, "percent_of_heat": 4.2}, {"branch": 3, "at": "q = (1/15, 0, 0)", "equivalent_wavevectors": 2, "frequency_cm-1": 22, "speed_km_per_s": 4.0, "lifetime_ps": 39, "percent_of_heat": 3.2}, {"branch": 1, "at": "q = (1/15, 1/5, 0)", "equivalent_wavevectors": 4, "frequency_cm-1": 15, "speed_km_per_s": 2.0, "lifetime_ps": 71, "percent_of_heat": 2.3}, {"branch": 3, "at": "q = (1/15, 1/5, 1/5)", "equivalent_wavevectors": 8, "frequency_cm-1": 37, "speed_km_per_s": 3.4, "lifetime_ps": 11, "percent_of_heat": 2.0}, {"branch": 3, "at": "q = (0, 0, 1/5)", "equivalent_wavevectors": 2, "frequency_cm-1": 27, "speed_km_per_s": 3.9, "lifetime_ps": 19, "percent_of_heat": 1.9}, {"branch": 3, "at": "q = (1/15, 0, 1/5)", "equivalent_wavevectors": 4, "frequency_cm-1": 33, "speed_km_per_s": 3.6, "lifetime_ps": 15, "percent_of_heat": 1.8}, {"branch": 1, "at": "q = (1/15, 0, 0)", "equivalent_wavevectors": 2, "frequency_cm-1": 12, "speed_km_per_s": 2.2, "lifetime_ps": 77, "percent_of_heat": 1.8}, {"branch": 2, "at": "q = (0, 0, 1/5)", "equivalent_wavevectors": 2, "frequency_cm-1": 14, "speed_km_per_s": 2.1, "lifetime_ps": 65, "percent_of_heat": 1.8}], "heat_capacity_weighted_anharmonic_linewidth_percent_of_frequency": 3.7, "cubic_forces_at_classical_thermal_displacements_percent_of_harmonic": 21, "four_phonon_percent_of_heat_carrying_phonons_scattering": 10, "tunnelling_percent_of_conductivity": 12}, "structure": {"cell": {"a": 4.149, "b": 13.963, "c": 10.398}, "sites": [["Ag", "4c", 0, 0.4651, 0.25], ["Ba", "4c", 0, 0.7517, 0.25], ["Sc", "4a", 0, 0, 0], ["Se", "4c", 0, 0.0759, 0.25], ["Se", "8f", 0, 0.3679, 0.0404]], "relaxed_in": "r²SCAN+rVV10", "starting_structure": "a calculated one from the Alexandria database"}, "ground_state": {"method": "r²SCAN+rVV10", "program": "dft", "energy_above_hull_meV_per_atom": 27, "magnetic_order": "none"}, "notes_on_the_results": {"notes": ["The conductivity would be 11% higher without four-phonon scattering, and unchanged in the relaxation-time approximation.", "Our own correction for the longest sound waves, which phono3py's mesh samples poorly, gives 11% of the conductivity.", "The grains' walls are taken to scatter every phonon. The conductivity in grains includes 0.18 W/(m K) of tunnelling, which was calculated again with the walls' scattering added to the modes' widths. The values by axis within one grain include tunnelling.", "Tunnelling isn't calculated again for the mean values without four-phonon scattering and with one isotope of each element, but is held at 0.18 W/(m K).", "By the fitted force constants, the lowest optical mode at Γ is 45 cm⁻¹, moving the atoms mostly along a, with 57% of its kinetic energy on Ag, 23% on Ba and 20% on Se (20% on Se1); and the lowest mode of the waves that double the cell, at q = (0, 0, 1/2), is 30 cm⁻¹, moving the atoms mostly along b, with 43% of its kinetic energy on Se (28% on Se2 and 14% on Se1), 27% on Ba and 23% on Ag. Under 40 cm⁻¹ the fit can be off by tens of cm⁻¹, and can hide a weak instability. A mode can be low because its atoms are heavy, so these shares needn't show which atom is held most loosely.", "A separate calculation of its harmonic spectrum, by frozen waves, found no imaginary mode at its own wavevectors.", "The remaining notes are on the crystal's structure and ground state.", "The crystal lies 27 meV per atom above another structure of this formula, one from OQMD in space group Pnma."]}, "run_times": {"this_property": ["Drawing of randomly displaced supercells: 1 s on 4 vCPUs (AMD EPYC).", "r²SCAN+rVV10 single point, 122 runs: from 10 s (36 atoms, 2×2×2 k-mesh) to 70 s (60 atoms, 24 k-points) on 16 vCPUs, summing to 42 min.", "r²SCAN DFPT permittivity and Born charges with their ground state (12 atoms, 96 k-points, further k-points of its own for the field's response): 77 s on 16 vCPUs (AMD EPYC).", "phono3py and FourPhonon, phonon Boltzmann transport with three-phonon scattering and randomly sampled four-phonon processes, after a fit of force constants to given forces (12 atoms, 750 three-phonon q-points): 3.3 min on 16 vCPUs (AMD EPYC).", "Together these used 12 vCPU-hours."]}}